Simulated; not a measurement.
{"formula": "Zr6FeRu5", "space_group": "Immm", "property": "orbital make-up of the electronic states", "method": {"name": "r²SCAN, with Löwdin's projections of the states", "program": "our DFT code", "known_error": "In our tests on 61 crystals, our DFT code and VASP agreed within 0.05 eV on a centre and 1 point on a share nine times in ten, but another choice of orbitals often changes a share by 10 to 60% of itself, and typically moves a centre by 0.1 eV, or by 0.3 for an early metal's d and 0.7 for a metal's p."}, "notes": ["Our DFT code projects the states on free atoms' orbitals, made orthogonal by Löwdin's method, and our own script averages over energy, so counts and shares are approximate.", "A shell's centre is the mean energy of the middle 80% of its filled states, over all its element's atoms, and its marks are the means around their 10% and 90% points. Its count includes its share of the bonds, so a formally empty shell has one too.", "Energies are from the Fermi level, and states are counted down to −12 eV, or −17 for Zr 4d. A shell may have gaps between its marks, so its centre is a mean and needn't be a level. Weight in a distant band can pull a mark far out, and the centre too.", "Densities of states are of both spins, and are converged to about 5%, except beside narrow peaks and in dips. Those at the Fermi level are averaged over about 0.1 eV, so beside a steep edge they take in its tail.", "The rest of the states lies in shells that aren't named, such as most elements' outer s, or in no orbital, as between the atoms. Most metals' empty p shells aren't projected on, so their neighbours' counts and shares take in part of that weight.", "The remaining notes are on the crystal's structure and ground state.", "r²SCAN puts the magnetic metals Cr, Fe and Co too low in energy beside many of their compounds, so one that has been made can seem unstable, most of all where that element is among its competing phases.", "r²SCAN can give a metal moments that are too large, or that the real one lacks, and can choose the wrong order."], "structure": {"cell": {"a": 4.593, "b": 6.504, "c": 13.781}, "sites": [["Zr", "4g", 0, 0.2476, 0], ["Zr", "8l", 0, 0.2514, 0.3345], ["Fe", "2b", 0, 0.5, 0.5], ["Ru", "2c", 0.5, 0.5, 0], ["Ru", "4i", 0, 0, 0.1668], ["Ru", "4j", 0.5, 0, 0.3332]], "relaxed_in": "r²SCAN", "starting_structure": "a calculated one from the Alexandria database"}, "values": {"filled_shells": {"Zr 4d": {"electrons_per_atom": 2.9, "centre_eV": -2.76, "lower_mark_eV": -4.3, "upper_mark_eV": -0.9}, "Fe 3d": {"electrons_per_atom": 6.9, "centre_eV": -1.65, "lower_mark_eV": -3.2, "upper_mark_eV": -0.7}, "Ru 4d": {"electrons_per_atom": 7.4, "centre_eV": -2.74, "lower_mark_eV": -4.1, "upper_mark_eV": -1.4}}, "states_at_the_fermi_level_per_eV_per_atom": 0.31, "mean_states_per_eV_per_atom_in_ranges_from_the_fermi_level": {"−1.5 to 0 eV": 0.69, "−0.3 to 0 eV": 0.29, "0 to 0.3 eV": 0.41, "0 to 1.5 eV": 0.86}, "shares_at_the_fermi_level_percent": {"Zr 4d": 43, "Ru 4d": 27, "Fe 3d": 12, "the rest": 17}, "states_at_the_fermi_level_per_eV_per_atom_of_its_element": {"Zr 4d": 0.27, "Fe 3d": 0.45, "Ru 4d": 0.2}}, "ground_state": {"method": "r²SCAN", "program": "our DFT code", "energy_above_hull_meV_per_atom": 25, "magnetic_order": "antiferromagnetic"}, "notes_on_the_results": {"notes": ["Within 1.5 eV of the Fermi level the density of states, per eV and atom and averaged over about 0.1 eV, is highest (1.48) at the upper end of that range. Within 1.5 eV of the Fermi level it is lowest (0.28) at −0.10 eV."]}, "run_times": {"this_property": ["Our DFT code, r²SCAN single point with density of states (24 atoms, 144 k-points, 968-point k-mesh for the density of states, spin-polarised): 3.8 min on 16 vCPUs (AMD EPYC)."]}}